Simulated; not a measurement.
{"formula": "BaNiRuO6", "space_group": "C2", "property": "Bader charges", "method": {"name": "r²SCAN+U (U = 2.4 eV on Ni), with Bader's analysis of the density", "program": "our DFT code", "known_error": "In our tests on over 100 crystals, our DFT code's and VASP's mean charges of an element differed by 0.01 e in the median, and by about 0.3 e at most, in perchlorates, where our DFT code's match a calculation with all the electrons."}, "notes": ["A Bader charge is not an oxidation state: in a salt it's usually smaller, and in an alloy it also counts how the atoms share the space.", "Our own script averages the atoms' charges, and gives any maximum of the density on a bond between two like atoms of a non-metal or metalloid to those atoms.", "The remaining notes are on the crystal's structure and ground state.", "r²SCAN+U can choose the wrong magnetic order, or give one to a crystal that really has none."], "caution": "The crystal's structure or ground state is in some doubt; see the notes after the results.", "values": {"mean_charges_e": {"Ba": 1.71, "Ni": 1.5, "Ru": 2.34, "O": -0.93}, "mean_basin_volumes_Å3": {"Ba": 25.1, "Ni": 7.4, "Ru": 9.2, "O": 14.3}}, "structure": {"cell": {"a": 5.057, "b": 9.005, "c": 5.593, "beta": 91.35}, "sites": [["Ba", "2a", 0, 0, 0], ["Ni", "2b", 0, 0.3343, 0.5], ["Ru", "2b", 0, 0.6676, 0.5], ["O", "4c", 0.099, 0.5127, 0.3059], ["O", "4c", 0.201, 0.8077, 0.3139], ["O", "4c", 0.2096, 0.207, 0.3013]], "relaxed_in": "r²SCAN+U (U = 2.4 eV on Ni)", "starting_structure": "a calculated one from the Alexandria database"}, "ground_state": {"method": "r²SCAN+U", "program": "our DFT code", "energy_above_hull_meV_per_atom": 85, "magnetic_order": "antiferromagnetic"}, "notes_on_the_results": {"notes": ["The remaining notes are on the crystal's structure and ground state.", "The crystal has moments on Ru, which has no U, and in our tests on such compounds the gap in r²SCAN+U was typically a third of HSE06's.", "The ground state leaves out spin–orbit coupling, which is strong on Ru, and can change or remove the moments, and with them the order and any gap."]}, "run_times": {"this_property": ["Our DFT code, r²SCAN+U single point with Bader charges (18 atoms, 144 k-points, spin-polarised): 48 s on 16 vCPUs (AMD EPYC)."]}}